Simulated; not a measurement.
{"series": "decomposition of an adsorbed fragment, as a guest atom changes (reaction: SiH₂Cl* → SiHCl* + H*; crystal: Si; face: (001)-2×1; cover of the other sites: none; other atom's group: Cl; at the two atoms of one dimer (Si–SiH₂Cl and Si–Cl))", "what_changes": "a guest atom", "about": "These values are gathered from the members' own records, and the series may have further members that aren't given here. A pair of members is compared in the methods that have both. The methods disagree on it if two put it in opposite orders, each by more than any stated margin, and it's otherwise too close to tell if one is within that margin. Signs are counted likewise. A percentage is null where the mean size is within the margin. Agreement between methods doesn't show that they're right.", "quantities": [{"quantity": "the barrier from the lowest earlier minimum on the surface to the saddle, in eV", "methods_and_checks": ["Plane-wave PAW DFT on slabs in the DFT code, with no zero-point terms. A learned potential proposed the structures, r²SCAN+rVV10 converged them, and any other method is a single point on those. This sort of step missed our check against measurements. Against a barrier that we estimated from the measured lifetime of SiH₃ on Si(001) and an assumed prefactor, with zero-point terms added and the lowest of our mechanisms, r²SCAN+rVV10 was 0.34 eV too low (36% of its size). On the same structures the error was 0.34 eV (37%) in HSE06-D3(BJ), 0.53 eV (56%) in rev-vdW-DF2, 0.40 eV (43%) in RPBE. RPBE has no dispersion term, so can put a state that dispersion binds, as it does a large adsorbed molecule, far too high. The methods' agreement is therefore also counted without it."], "members": [{"member": "none", "note": "Its own record lists a doubt. In one of its states a bare dimer is flat, and the methods disagree on what that costs.", "r²SCAN+rVV10": 0.96, "HSE06-D3(BJ)": 1.09, "rev-vdW-DF2": 1.08, "RPBE": 1.16}, {"member": "with one C atom in the nearest like top site that isn't bonded to the site", "note": "Its own record lists a doubt. The program warned of one of its states in HSE06-D3(BJ).", "r²SCAN+rVV10": 1.53, "HSE06-D3(BJ)": 1.66, "rev-vdW-DF2": 1.45, "RPBE": 1.58}, {"member": "with one C atom just under the site", "note": "Its value was withheld."}, {"member": "with one Ge atom in the nearest like top site that isn't bonded to the site", "note": "Its own record lists a doubt. In one of its states a bare dimer is flat, and the methods disagree on what that costs.", "r²SCAN+rVV10": 0.99, "HSE06-D3(BJ)": 1.13, "rev-vdW-DF2": 1.12, "RPBE": 1.09}, {"member": "with one Ge atom just under the site", "note": "Its own record lists a doubt. In one of its states a bare dimer is flat, and the methods disagree on what that costs.", "r²SCAN+rVV10": 0.91, "HSE06-D3(BJ)": 1.03, "rev-vdW-DF2": 1.02, "RPBE": 1.07}, {"member": "with one P atom in the nearest like top site that isn't bonded to the site", "note": "Its own record lists a doubt. In one of its states a bare dimer is flat, and the methods disagree on what that costs.", "r²SCAN+rVV10": 1.0, "HSE06-D3(BJ)": 1.17, "rev-vdW-DF2": 1.27, "RPBE": 1.29}, {"member": "with one P atom just under the site", "note": "Its own record lists a doubt. In one of its states a bare dimer is flat, and the methods disagree on what that costs.", "r²SCAN+rVV10": 0.89, "HSE06-D3(BJ)": 1.03, "rev-vdW-DF2": 1.01, "RPBE": 1.02}], "agreement": {"margin": 0.03, "all methods but RPBE": {"on_each_member's_sign": {"agree": 6, "disagree": 0}, "on_each_pair's_order": {"agree": 12, "disagree": 0, "too_close_to_tell": 3}}, "all methods": {"on_each_member's_sign": {"agree": 6, "disagree": 0}, "on_each_pair's_order": {"agree": 11, "disagree": 1, "too_close_to_tell": 3}}, "HSE06-D3(BJ) against r²SCAN+rVV10": {"on_each_member's_sign": {"agree": 6, "disagree": 0}, "on_each_pair's_order": {"agree": 12, "disagree": 0, "too_close_to_tell": 3}, "mean_difference": 0.138, "mean_absolute_difference_as_percent_of_the_mean_size": 13.2, "mean_absolute_difference_in_changes_between_members_as_percent_of_their_mean_size": 8.3}, "rev-vdW-DF2 against r²SCAN+rVV10": {"on_each_member's_sign": {"agree": 6, "disagree": 0}, "on_each_pair's_order": {"agree": 12, "disagree": 0, "too_close_to_tell": 3}, "mean_difference": 0.112, "mean_absolute_difference_as_percent_of_the_mean_size": 13.2, "mean_absolute_difference_in_changes_between_members_as_percent_of_their_mean_size": 51.7}, "RPBE against r²SCAN+rVV10": {"on_each_member's_sign": {"agree": 6, "disagree": 0}, "on_each_pair's_order": {"agree": 11, "disagree": 0, "too_close_to_tell": 4}, "mean_difference": 0.155, "mean_absolute_difference_as_percent_of_the_mean_size": 14.8, "mean_absolute_difference_in_changes_between_members_as_percent_of_their_mean_size": 43.7}}}, {"quantity": "the largest rise on the whole way from the reactants to the products, any desorption included, in eV", "methods_and_checks": ["Plane-wave PAW DFT on slabs in the DFT code, with no zero-point terms. A learned potential proposed the structures, r²SCAN+rVV10 converged them, and any other method is a single point on those. This sort of step missed our check against measurements. Against a barrier that we estimated from the measured lifetime of SiH₃ on Si(001) and an assumed prefactor, with zero-point terms added and the lowest of our mechanisms, r²SCAN+rVV10 was 0.34 eV too low (36% of its size). On the same structures the error was 0.34 eV (37%) in HSE06-D3(BJ), 0.53 eV (56%) in rev-vdW-DF2, 0.40 eV (43%) in RPBE. RPBE has no dispersion term, so can put a state that dispersion binds, as it does a large adsorbed molecule, far too high. The methods' agreement is therefore also counted without it."], "members": [{"member": "none", "note": "Its own record lists a doubt. In one of its states a bare dimer is flat, and the methods disagree on what that costs.", "r²SCAN+rVV10": 0.96, "HSE06-D3(BJ)": 1.09, "rev-vdW-DF2": 1.08, "RPBE": 1.16}, {"member": "with one C atom in the nearest like top site that isn't bonded to the site", "note": "Its own record lists a doubt. The program warned of one of its states in HSE06-D3(BJ).", "r²SCAN+rVV10": 1.53, "HSE06-D3(BJ)": 1.66, "rev-vdW-DF2": 1.45, "RPBE": 1.58}, {"member": "with one C atom just under the site", "note": "Its value was withheld."}, {"member": "with one Ge atom in the nearest like top site that isn't bonded to the site", "note": "Its own record lists a doubt. In one of its states a bare dimer is flat, and the methods disagree on what that costs.", "r²SCAN+rVV10": 0.99, "HSE06-D3(BJ)": 1.13, "rev-vdW-DF2": 1.12, "RPBE": 1.09}, {"member": "with one Ge atom just under the site", "note": "Its own record lists a doubt. In one of its states a bare dimer is flat, and the methods disagree on what that costs.", "r²SCAN+rVV10": 0.91, "HSE06-D3(BJ)": 1.03, "rev-vdW-DF2": 1.02, "RPBE": 1.07}, {"member": "with one P atom in the nearest like top site that isn't bonded to the site", "note": "Its own record lists a doubt. In one of its states a bare dimer is flat, and the methods disagree on what that costs.", "r²SCAN+rVV10": 1.0, "HSE06-D3(BJ)": 1.17, "rev-vdW-DF2": 1.27, "RPBE": 1.29}, {"member": "with one P atom just under the site", "note": "Its own record lists a doubt. In one of its states a bare dimer is flat, and the methods disagree on what that costs.", "r²SCAN+rVV10": 0.89, "HSE06-D3(BJ)": 1.03, "rev-vdW-DF2": 1.01, "RPBE": 1.02}], "agreement": {"margin": 0.03, "all methods but RPBE": {"on_each_member's_sign": {"agree": 6, "disagree": 0}, "on_each_pair's_order": {"agree": 12, "disagree": 0, "too_close_to_tell": 3}}, "all methods": {"on_each_member's_sign": {"agree": 6, "disagree": 0}, "on_each_pair's_order": {"agree": 11, "disagree": 1, "too_close_to_tell": 3}}, "HSE06-D3(BJ) against r²SCAN+rVV10": {"on_each_member's_sign": {"agree": 6, "disagree": 0}, "on_each_pair's_order": {"agree": 12, "disagree": 0, "too_close_to_tell": 3}, "mean_difference": 0.138, "mean_absolute_difference_as_percent_of_the_mean_size": 13.2, "mean_absolute_difference_in_changes_between_members_as_percent_of_their_mean_size": 8.3}, "rev-vdW-DF2 against r²SCAN+rVV10": {"on_each_member's_sign": {"agree": 6, "disagree": 0}, "on_each_pair's_order": {"agree": 12, "disagree": 0, "too_close_to_tell": 3}, "mean_difference": 0.112, "mean_absolute_difference_as_percent_of_the_mean_size": 13.2, "mean_absolute_difference_in_changes_between_members_as_percent_of_their_mean_size": 51.7}, "RPBE against r²SCAN+rVV10": {"on_each_member's_sign": {"agree": 6, "disagree": 0}, "on_each_pair's_order": {"agree": 11, "disagree": 0, "too_close_to_tell": 4}, "mean_difference": 0.155, "mean_absolute_difference_as_percent_of_the_mean_size": 14.8, "mean_absolute_difference_in_changes_between_members_as_percent_of_their_mean_size": 43.7}}}, {"quantity": "the reaction energy, in eV", "methods_and_checks": ["Plane-wave PAW DFT on slabs in the DFT code, with no zero-point terms. A learned potential proposed the structures, r²SCAN+rVV10 converged them, and any other method is a single point on those. This sort of step missed our check against measurements. Against a barrier that we estimated from the measured lifetime of SiH₃ on Si(001) and an assumed prefactor, with zero-point terms added and the lowest of our mechanisms, r²SCAN+rVV10 was 0.34 eV too low (36% of its size). On the same structures the error was 0.34 eV (37%) in HSE06-D3(BJ), 0.53 eV (56%) in rev-vdW-DF2, 0.40 eV (43%) in RPBE. RPBE has no dispersion term, so can put a state that dispersion binds, as it does a large adsorbed molecule, far too high. The methods' agreement is therefore also counted without it."], "members": [{"member": "none", "note": "Its own record lists a doubt. In one of its states a bare dimer is flat, and the methods disagree on what that costs.", "r²SCAN+rVV10": -0.91, "HSE06-D3(BJ)": -0.83, "rev-vdW-DF2": -0.76, "RPBE": -0.81}, {"member": "with one C atom in the nearest like top site that isn't bonded to the site", "note": "Its own record lists a doubt.", "r²SCAN+rVV10": -0.8, "HSE06-D3(BJ)": -0.69, "rev-vdW-DF2": -0.65, "RPBE": -0.68}, {"member": "with one C atom just under the site", "note": "Its own record lists a doubt.", "r²SCAN+rVV10": -1.17, "HSE06-D3(BJ)": -1.1, "rev-vdW-DF2": -1.0, "RPBE": -1.09}, {"member": "with one Ge atom in the nearest like top site that isn't bonded to the site", "note": "Its own record lists a doubt. In one of its states a bare dimer is flat, and the methods disagree on what that costs.", "r²SCAN+rVV10": -0.9, "HSE06-D3(BJ)": -0.8, "rev-vdW-DF2": -0.76, "RPBE": -0.84}, {"member": "with one Ge atom just under the site", "note": "Its own record lists a doubt. In one of its states a bare dimer is flat, and the methods disagree on what that costs.", "r²SCAN+rVV10": -0.95, "HSE06-D3(BJ)": -0.87, "rev-vdW-DF2": -0.82, "RPBE": -0.86}, {"member": "with one P atom in the nearest like top site that isn't bonded to the site", "note": "Its own record lists a doubt. In one of its states a bare dimer is flat, and the methods disagree on what that costs.", "r²SCAN+rVV10": -0.89, "HSE06-D3(BJ)": -0.8, "rev-vdW-DF2": -0.74, "RPBE": -0.79}, {"member": "with one P atom just under the site", "note": "Its own record lists a doubt. In one of its states a bare dimer is flat, and the methods disagree on what that costs. The program warned of one of its states in HSE06-D3(BJ).", "r²SCAN+rVV10": -1.06, "HSE06-D3(BJ)": -0.92, "rev-vdW-DF2": -0.97, "RPBE": -0.97}], "agreement": {"margin": 0.03, "all methods but RPBE": {"on_each_member's_sign": {"agree": 7, "disagree": 0}, "on_each_pair's_order": {"agree": 17, "disagree": 0, "too_close_to_tell": 4}}, "all methods": {"on_each_member's_sign": {"agree": 7, "disagree": 0}, "on_each_pair's_order": {"agree": 16, "disagree": 0, "too_close_to_tell": 5}}, "HSE06-D3(BJ) against r²SCAN+rVV10": {"on_each_member's_sign": {"agree": 7, "disagree": 0}, "on_each_pair's_order": {"agree": 18, "disagree": 0, "too_close_to_tell": 3}, "mean_difference": 0.0957, "mean_absolute_difference_as_percent_of_the_mean_size": 10.0, "mean_absolute_difference_in_changes_between_members_as_percent_of_their_mean_size": 19.3}, "rev-vdW-DF2 against r²SCAN+rVV10": {"on_each_member's_sign": {"agree": 7, "disagree": 0}, "on_each_pair's_order": {"agree": 17, "disagree": 0, "too_close_to_tell": 4}, "mean_difference": 0.14, "mean_absolute_difference_as_percent_of_the_mean_size": 14.7, "mean_absolute_difference_in_changes_between_members_as_percent_of_their_mean_size": 19.3}, "RPBE against r²SCAN+rVV10": {"on_each_member's_sign": {"agree": 7, "disagree": 0}, "on_each_pair's_order": {"agree": 17, "disagree": 0, "too_close_to_tell": 4}, "mean_difference": 0.0914, "mean_absolute_difference_as_percent_of_the_mean_size": 9.6, "mean_absolute_difference_in_changes_between_members_as_percent_of_their_mean_size": 15.3}}}]}